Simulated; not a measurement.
{"formula": "NaTl2YCl6", "space_group": "P2_1/c", "property": "orbital make-up of the electronic states", "method": {"name": "r²SCAN+rVV10, with Löwdin's projections of the states", "program": "our DFT code", "known_error": "In our tests on 61 crystals, our DFT code and VASP agreed within 0.05 eV on a centre and 1 point on a share nine times in ten, but another choice of orbitals often changes a share by 10 to 60% of itself, and typically moves a centre by 0.1 eV, or by 0.3 for an early metal's d and 0.7 for a metal's p."}, "notes": ["Our DFT code projects the states on free atoms' orbitals, made orthogonal by Löwdin's method, and our own script averages over energy, so counts and shares are approximate.", "A shell's centre is the mean energy of the middle 80% of its filled states, over all its element's atoms, and its marks are the means around their 10% and 90% points. Its count includes its share of the bonds, so a formally empty shell has one too.", "Energies are from the valence-band top, and states are counted down to −17 eV. A shell may have gaps between its marks, so its centre is a mean and needn't be a level. Weight in a distant band can pull a mark far out, and the centre too.", "The shares of the highest filled and the lowest empty state are means over any states that are degenerate with them. Those within 0.3 eV can differ, since a flatter band nearby can outweigh that state.", "The rest of the states lies in shells that aren't named, such as most elements' outer s, or in no orbital, as between the atoms. Most metals' empty p shells aren't projected on, so their neighbours' counts and shares take in part of that weight.", "The d shell of Y is wide enough to take in part of the neighbours' states, so its weight in the filled states can be too high.", "These states are calculated without spin–orbit coupling, which would split Tl 6p.", "The remaining notes are on the crystal's structure and ground state.", "The gap of a halide in r²SCAN+rVV10 is typically 25 to 35% too narrow, by our tests.", "With spin–orbit coupling a gap in r²SCAN+rVV10 is usually too narrow, so it needn't be nearer the real one than the gap without."], "structure": {"cell": {"a": 7.154, "b": 7.517, "c": 12.55, "beta": 124.05}, "sites": [["Na", "2a", 0, 0, 0], ["Tl", "4e", 0.2281, 0.068, 0.7488], ["Y", "2d", 0.5, 0, 0.5], ["Cl", "4e", 0.1572, 0.1911, 0.4589], ["Cl", "4e", 0.2706, 0.7052, 0.4588], ["Cl", "4e", 0.3402, 0.0151, 0.254]], "relaxed_in": "r²SCAN+rVV10", "starting_structure": "a calculated one from the Alexandria database"}, "values": {"filled_shells": {"Tl 6s": {"electrons_per_atom": 2.0, "centre_eV": -2.65, "lower_mark_eV": -4.0, "upper_mark_eV": -0.2}, "Tl 6p": {"electrons_per_atom": 0.7, "centre_eV": null, "lower_mark_eV": null, "upper_mark_eV": -1.2}, "Y 4d": {"electrons_per_atom": 1.6, "centre_eV": null, "lower_mark_eV": null, "upper_mark_eV": -1.4}, "Cl 3p": {"electrons_per_atom": 5.5, "centre_eV": -1.64, "lower_mark_eV": -2.8, "upper_mark_eV": -0.7}}, "shares_within_0.3_eV_of_the_valence_band_top_percent": {"Cl 3p": 67, "Tl 6s": 31, "Y 4d": 1, "the rest": 1}, "shares_within_0.3_eV_of_the_conduction_band_bottom_percent": {"Tl 6p": 48, "Y 4d": 38, "Cl 3p": 6, "the rest": 9}, "shares_of_the_highest_filled_state_percent": {"Cl 3p": 68, "Tl 6s": 30, "Y 4d": 1, "the rest": 1}, "shares_of_the_lowest_empty_state_percent": {"Tl 6p": 51, "Y 4d": 39, "Cl 3p": 2, "the rest": 7}}, "ground_state": {"method": "r²SCAN+rVV10", "program": "our DFT code", "energy_above_hull_meV_per_atom": 12, "magnetic_order": "none"}, "notes_on_the_results": {"notes": ["Part of Tl 6p lies far down, among the s bands, which pull its lower mark down to −13.9 eV, and can pull its centre too, which comes out at −4.17 eV, so neither is given as a value.", "Part of Y 4d lies far down, among the s bands, which pull its lower mark down to −13.8 eV, and can pull its centre too, which comes out at −3.83 eV, so neither is given as a value."]}, "run_times": {"this_property": ["Our DFT code, r²SCAN+rVV10 single point with density of states (20 atoms, 48 k-points, 384-point k-mesh for the density of states): 1.7 min on 16 vCPUs (Intel Xeon)."]}}